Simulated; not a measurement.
{"formula": "ZnIn2SnO6", "space_group": "R3", "property": "barrier to an ion's migration", "of": {"ion": "Zn", "charge": 2, "mechanism": "vacancy", "path": "the easiest"}, "method": {"name": "r²SCAN in a supercell, on paths from nudged elastic bands in the learned potential PET-MAD", "program": "The DFT code, with UPET 0.3.1 and ASE 3.30 for the paths", "known_error": "For doubly charged ions in crystals without moments we have compared only four barriers with measurements, which plain r²SCAN missed by 0.1 to 0.3 eV, three of them too low; the highest of those barriers is about 2.7 eV."}, "notes": ["The barrier is the least energy, above the lowest form of one isolated vacancy, at which the hops that were found join into an endless path. The energy to make the vacancy, its binding to other defects, and zero-point motion are left out.", "The supercell has 80 atoms and repeats every 10.8 Å, with the crystal's lattice held. The vacancy is made by removing Zn²⁺, against a uniform background charge, so no polaron goes with it.", "The potential's own figures and the size corrections come from structures that the learned potential PET-MAD relaxed and DFT didn't. The potential was trained on r²SCAN, and has no notion of charge.", "Each energy has its own size correction, for the strain between the defect and its periodic copies, which the potential finds in a cell of 320 atoms. By a sum over point charges, the charge's interaction with its copies makes the barrier too high by about 1.9 eV divided by the static permittivity, which wasn't calculated.", "The search follows a limited number of forms and hops, and can miss a lower path.", "Fixed settings of the search for hops, unless a run says otherwise: BFGS relaxes the defect's forms to 0.015 eV/Å or for 150 steps, whichever comes first. Each hop is first relaxed halfway along, in up to 5 of the roomiest ways past the atoms in between. Only hops that may bear on a barrier, and a few more, get a band, by one of those ways. Another way gets one only if its middle lies below that band's top, so a lower way can be missed. A band starts with 5 to 9 images between its ends, and has springs of 1 eV/Å² and the improved tangent. FIRE moves it to 0.3 eV/Å or for 25 steps, and then, with its top image climbing and looser limits for the others, to 0.04 eV/Å or for 80 steps. A band that passes a resting place is split there. A top image that hasn't settled is then moved on its own, by BFGS. A hop is given up if its ends relax to other places, if over 0.12 eV/Å is left on its top image, or if an atom jumps over 2.2 Å between images. In a larger cell BFGS relaxes each form and saddle to 0.01 eV/Å or for 110 steps, with a saddle kept from moving along its unstable mode, or along its band if none is found. It counts as lost there if its fastest atom's distance to one of its 4 nearest neighbours changes by over 0.3 Å. Any band still running 120 minutes into the search is stopped, and so is any relaxation at 180 minutes.", "Fixed settings of the denser bands in PET-MAD: up to 12 hops that still have no saddle, and may decide the easiest path or the barrier that was asked for, get such bands from two starts, and keep the lower. Those have 7 to 35 images between their ends, whatever number the run has set, and springs of 5 eV/Å². FIRE moves them whole for up to 250 steps, and only then do their top images climb, by BFGS. They are given up 220 minutes into the search, and in this potential the search's other two limits on time are 180 minutes longer than usual.", "Fixed settings of DFT's correction of a hop: it takes up to 10 quasi-Newton steps, which start from the potential's force constants and move no atom over 0.2 Å. They end once the next is predicted to change the energy by under 0.02 eV, or 0.06 after the last that is allowed, and that change is added. A saddle whose first forces reach 0.15 eV/Å (rms) is also tested by a step off it, if any step is left.", "The values leave out spin–orbit coupling.", "The remaining notes are on the crystal's structure and ground state.", "The gap of an oxide of Zn, Cd, In or tetravalent Sn in r²SCAN is often half the real one."], "caution": "Some of these results are doubtful; see the notes after them.", "values": {"barrier_eV": 3.44, "path_crosses_the_crystal": "in the ab plane", "hops_calculated_in_DFT": [{"between": "two Zn sites", "length_Å": 5.4, "direction": "along a", "saddle_above_the_lowest_form_eV": 3.44}], "neighbours_of_the_moving_ion": {"at_the_limiting_saddle": "4 O at 1.89 to 2.18 Å and 2 In at 2.54 to 2.97 Å", "nearest_other_atom_there": "O at 2.65 Å", "nearest_O_there_had_they_not_moved": "1.82 to 2.39 Å", "nearest_O_when_it_is_on_its_lattice_site": "6 at 2.03 to 2.31 Å"}, "size_correction_in_the_barrier_eV": -0.11, "by_the_learned_potential_alone": {"barrier_eV": 3.6, "energies_along_the_limiting_hop_without_size_correction_eV": [0.0, 0.78, 1.82, 3.09, 3.65, 3.62, 3.71, 3.29, 2.12, 0.89, 0.0], "limiting_hop_bows_by_Å": 1.5}}, "structure": {"cell": {"a": 5.398, "c": 14.326}, "sites": [["Zn", "3a", 0, 0, 0], ["In", "3a", 0, 0, 0.2199], ["In", "3a", 0, 0, 0.7235], ["Sn", "3a", 0, 0, 0.5121], ["O", "9b", 0.012, 0.7118, 0.6112], ["O", "9b", 0.0198, 0.3137, 0.1135]], "relaxed_in": "r²SCAN", "starting_structure": "a calculated one from the Alexandria database"}, "ground_state": {"method": "r²SCAN", "program": "dft", "energy_above_hull_meV_per_atom": 40, "magnetic_order": "none"}, "notes_on_the_results": {"notes": ["In the potential, and before any correction for the cell's size, the limiting hop has a resting place on the way, 0.09 eV below the saddle.", "On the potential's vacancy and saddle, r²SCAN found forces of 0.12 eV/Å (rms). Relaxing them in r²SCAN moved atoms by up to 0.04 Å. That took 1 step for the vacancy and 1 step for the saddle.", "Of 3 candidate hops, the potential has a finished band for 2. The search dropped 1 of the 3 beforehand, for lying over about 5 eV halfway or for sliding to another resting place. With no correction for the cell's size, it has the limiting hop's top at 3.71 eV. The lowest hop that this calculation left to the potential is one of 7.85 Å along ⟨2 −2 1⟩, with its top at 5.86 eV by a path that bows 3.2 Å.", "The limiting hop has another hump, at 3.65 eV in the potential, which DFT didn't calculate, so the barrier may be higher.", "Joining hops into one network in all three directions takes 5.79 eV, by a calculation that rests partly on structures which only the potential relaxed. The search tries no hop longer than 8.3 Å, and the 5.79 eV hop is nearly that long, so it may have missed a lower path. As the potential relaxes it, the path of the 5.79 eV hop bows 3.2 Å, so there may be other ways between its ends, which weren't followed.", "The potential's own barrier is rough, as any over 3 eV is, since a potential learns few cells that are so squeezed.", "In the supercell the potential has 3.71 eV for the saddle that limits its own easiest path, and on the same structures, with no atom moved, a second potential, PET-OMat, has 3.63 eV."]}, "run_times": {"this_property": ["The learned potential PET-MAD, relaxations and nudged elastic bands for a vacancy's hops, then single points of the smaller cell in PET-OMat (79 atoms, at least 2 paths, minima and saddles relaxed again with 319 atoms): 23 min on 16 vCPUs (AMD EPYC).", "The learned potential PET-MAD, finite-difference Hessian to precondition DFT's steps, 2 runs (79 atoms): 81 to 82 s each on 4 vCPUs (AMD EPYC).", "r²SCAN single point, 5 runs (79 atoms, 1 k-point, charged cell): 14 to 21 s each on 4 vCPUs (AMD EPYC), summing to 85 s.", "Together these used 6.3 vCPU-hours."]}}